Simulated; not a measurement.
{"formula": "TiNbSi", "space_group": "P-62m", "property": "orbital make-up of the electronic states", "method": {"name": "r²SCAN, with Löwdin's projections of the states", "program": "our DFT code", "known_error": "In our tests on 61 crystals, our DFT code and VASP agreed within 0.05 eV on a centre and 1 point on a share nine times in ten, but another choice of orbitals often changes a share by 10 to 60% of itself, and typically moves a centre by 0.1 eV, or by 0.3 for an early metal's d and 0.7 for a metal's p."}, "notes": ["Our DFT code projects the states on free atoms' orbitals, made orthogonal by Löwdin's method, and our own script averages over energy, so counts and shares are approximate.", "A shell's centre is the mean energy of the middle 80% of its filled states, over all its element's atoms, and its marks are the means around their 10% and 90% points. Its count includes its share of the bonds, so a formally empty shell has one too.", "Energies are from the Fermi level, and states are counted down to −17 eV. A shell may have gaps between its marks, so its centre is a mean and needn't be a level. Weight in a distant band can pull a mark far out, and the centre too.", "Densities of states are of both spins, and are converged to about 5%, except beside narrow peaks and in dips. Those at the Fermi level are averaged over about 0.1 eV, so beside a steep edge they take in its tail.", "The rest of the states lies in shells that aren't named, such as most elements' outer s, or in no orbital, as between the atoms. Most metals' empty p shells aren't projected on, so their neighbours' counts and shares take in part of that weight."], "values": {"filled_shells": {"Ti 3d": {"electrons_per_atom": 2.9, "centre_eV": -2.13, "lower_mark_eV": -5.0, "upper_mark_eV": -0.6}, "Nb 4d": {"electrons_per_atom": 4.4, "centre_eV": -2.37, "lower_mark_eV": -5.5, "upper_mark_eV": -0.9}, "Si 3p": {"electrons_per_atom": 3.0, "centre_eV": -3.53, "lower_mark_eV": -5.2, "upper_mark_eV": -2.0}}, "states_at_the_fermi_level_per_eV_per_atom": 0.59, "mean_states_per_eV_per_atom_in_ranges_from_the_fermi_level": {"−1.5 to 0 eV": 0.54, "−0.3 to 0 eV": 0.4, "0 to 0.3 eV": 1.28, "0 to 1.5 eV": 0.82}, "shares_at_the_fermi_level_percent": {"Ti 3d": 58, "Nb 4d": 32, "Si 3p": 4, "the rest": 6}, "states_at_the_fermi_level_per_eV_per_atom_of_its_element": {"Ti 3d": 1.04, "Nb 4d": 0.57, "Si 3p": 0.076}}, "structure": {"cell": {"a": 6.799, "c": 3.561}, "sites": [["Ti", "3f", 0.253, 0, 0], ["Nb", "3g", 0.5861, 0, 0.5], ["Si", "1b", 0, 0, 0.5], ["Si", "2c", "1/3", "2/3", 0]], "relaxed_in": "r²SCAN", "starting_structure": "a calculated one from the Open Quantum Materials Database"}, "ground_state": {"method": "r²SCAN", "program": "our DFT code", "energy_above_hull_meV_per_atom": 0, "magnetic_order": "none"}, "notes_on_the_results": {"notes": ["Within 1.5 eV of the Fermi level the density of states, per eV and atom and averaged over about 0.1 eV, is highest (1.56) at +0.20 eV. It stays above half of that from +0.03 to +0.47 eV. Within 1.5 eV of the Fermi level it is lowest (0.21) at −0.40 eV."]}, "run_times": {"this_property": ["Our DFT code, r²SCAN single point with density of states (9 atoms, 360 k-points, 2,178-point k-mesh for the density of states): 59 s on 4 vCPUs (AMD EPYC)."]}}